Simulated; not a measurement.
{"material": "amorphous SiO₂/largely crystalline HfO₂ with an oxide layer of 75% Li and 25% Ba", "family": "dipole layers between amorphous silica and largely crystalline hafnia", "design": {"dopant": "Li", "codopant": "Ba", "share": 25}, "added_cations_1e14_per_cm2": {"Ba": 1.81, "Li": 5.44}, "method": "Learned potentials made this structure. NEP89 quenched the two films, and PET-MAD relaxed them, and then, with every mass set to 25 u, melted the middle of the stack at 5000 K, held it at 3200 K for 4.5 ps, cooled it to 1400 K in 9 ps and then to 100 K, and relaxed it. r²SCAN at 500 eV (PAW, Γ point, dipole correction) then relaxed it for up to 12 steps, towards 0.12 eV/Å. Atoms tagged 0 stayed where the potentials put them, and those tagged 2 moved as one body. The undoped stacks' and crystalline oxides' values were calculated beforehand in the DFT code, with the same PAW files. A threshold shift is the vacuum step of a blank, which is the same stack with a layer of HfO₂, less this stack's.", "check_against_measurements": "This method missed its check: for six elements, differences between mean shifts were 0.32 V off, where 0.25 was allowed and predicting no change gives 0.44. That supports a large change's direction, and not its size. The other quantities are unchecked. No measured shift was compared for Ba. No measured shift was compared for Li.", "limits": "There is no silicon channel, gate metal or fixed charge, and the layer was put at the interface by hand. The potentials have no explicit long-range electrostatics. PET-MAD's energies favour large dipoles more than r²SCAN's do, so it probably exaggerates differences between layers. The slab's free faces can set its gap. The melt's height is fixed by an assumed volume for each oxide, which the added thickness mostly repeats.", "note": "This is one small glass. Its step scatters from glass to glass by 0.6 to 1.2 V, depending on the layer, so only the mean of many is a prediction. A state's shares are as the DFT code divides it among the atoms, and another division would give other shares.", "zero_of_the_shifts": "The blank only adds HfO₂ to HfO₂, which should shift nothing, yet its vacuum step lies 0.26 ± 0.05 V from that of the stack with no layer, for an unknown cause. So the zero of these shifts is unsure by about that much, and those from the blank were mostly more negative than the measured ones.", "threshold_shift_of_all_cells_V": {"mean": -1.077, "standard_error": 0.077, "cells": 126, "mean_from_the_stack_with_no_layer": -0.805}, "r2SCAN": {"vacuum_step_hafnia_less_silica_eV": 0.246, "slab_gap_eV": 3.791, "highest_filled_state_shares": {"Si": 0.0, "O": 0.95, "Hf": 0.04, "Ba": 0.0, "Li": 0.0}, "lowest_empty_state_shares": {"Si": 0.21, "O": 0.71, "Hf": 0.03, "Ba": 0.03, "Li": 0.02}, "threshold_shift_V": -2.179, "largest_force_left_eV_per_angstrom": 0.605, "dopants": {"Ba": {"effective_coordination_number": 4.61, "oxygen_bond_angstrom": 2.729, "share_of_its_oxygens_on_Si": 0.4, "share_of_its_oxygens_on_Hf": 0.8}, "Li": {"effective_coordination_number": 3.36, "oxygen_bond_angstrom": 1.965, "share_of_its_oxygens_on_Si": 0.23, "share_of_its_oxygens_on_Hf": 0.91}}, "Si_O_Si_bridges": 44, "oxygens_on_one_Si": 8, "O_O_bonds": 0}, "structure_from_the_learned_potentials": {"cell_angstrom": [10.5, 10.5, 28.0], "elements": "Si O O O O Si Si O O O Si O Si O O Si Si O Si Si O O O O O O O Si O O Si O O O O O O O Si O Si Si O O Si O Si O O O O Si O O O O Si O O O Si O O Si O O Si O O Si Si Si O Hf Hf O O O O O O O O Hf O Hf O O O O O Hf O Hf O Hf O O O O O Hf Hf O O Hf Hf O O O O O Hf Hf O O O O Hf Hf O O O O Hf Hf O O O O Hf Hf O O Hf Hf O Hf Hf O O O Hf O Ba O Li Ba Li Li Li Li O O Li O O", "tags": "0000010110110111001010101011001011000011011001010110110111100001101001002212221211111122212121211221211122121112221111221221121112222221122122111111111111111", "positions_angstrom": [[2.89, 8.423, 5.782], [7.888, 6.806, 6.13], [8.286, 2.009, 7.108], [9.665, 8.575, 5.634], [4.387, 8.602, 5.207], [6.621, 4.083, 16.085], [6.776, 9.222, 8.664], [4.169, 3.508, 9.747], [10.203, 4.089, 12.553], [8.072, 8.752, 7.8], [1.122, 8.69, 11.104], [0.16, 5.539, 10.409], [1.938, 3.24, 6.849], [7.364, 10.488, 9.574], [3.241, 5.831, 16.675], [9.113, 5.459, 9.908], [1.843, 8.073, 8.323], [3.144, 2.26, 6.369], [8.779, 7.59, 11.945], [1.388, 6.0, 6.324], [6.176, 2.262, 10.537], [4.971, 0.527, 5.617], [2.046, 8.746, 12.427], [1.742, 9.541, 5.425], [8.636, 3.969, 10.398], [8.966, 5.626, 8.318], [8.252, 6.54, 10.768], [9.244, 3.078, 11.6], [0.643, 9.047, 7.782], [0.4, 2.81, 6.545], [0.609, 1.129, 10.007], [2.182, 4.626, 6.086], [3.927, 7.145, 13.47], [7.783, 4.25, 14.956], [7.006, 9.18, 5.372], [5.868, 2.868, 6.061], [1.496, 6.551, 7.855], [10.315, 5.756, 6.026], [2.377, 7.394, 13.4], [6.142, 8.546, 10.048], [8.16, 8.385, 6.205], [6.427, 1.896, 12.074], [5.755, 2.715, 13.219], [10.125, 0.452, 6.154], [8.85, 5.644, 6.695], [2.162, 1.624, 10.063], [0.329, 9.528, 6.244], [2.043, 3.992, 11.166], [4.987, 1.571, 8.12], [10.328, 1.981, 11.139], [1.558, 6.145, 12.648], [9.874, 1.693, 7.126], [0.632, 10.169, 10.683], [8.073, 2.248, 12.32], [2.157, 7.042, 5.347], [8.049, 9.024, 11.805], [6.893, 9.742, 10.97], [1.252, 4.731, 15.095], [2.013, 8.097, 9.905], [5.635, 9.435, 7.537], [4.702, 1.822, 6.528], [6.578, 3.609, 8.423], [3.113, 8.473, 7.399], [0.909, 4.996, 11.752], [10.305, 7.907, 11.52], [1.97, 3.516, 8.434], [2.6, 3.195, 9.87], [10.328, 1.296, 8.611], [8.047, 4.34, 6.231], [5.475, 2.712, 9.196], [7.188, 3.207, 6.953], [5.518, 9.542, 5.923], [3.503, 2.042, 20.966], [0.002, 0.572, 22.359], [9.194, 0.405, 16.21], [6.998, 2.042, 20.97], [5.247, 4.529, 22.736], [5.253, 6.971, 22.786], [5.522, 8.536, 19.114], [5.254, 9.779, 22.732], [9.297, 1.944, 14.892], [7.114, 7.008, 17.133], [7.685, 9.428, 16.552], [2.32, 9.554, 16.609], [3.454, 0.388, 15.313], [1.269, 6.446, 16.385], [10.499, 4.57, 20.779], [10.497, 7.293, 20.973], [0.007, 9.821, 20.774], [9.121, 5.817, 18.832], [1.755, 9.776, 22.73], [4.346, 1.416, 16.762], [3.5, 4.571, 20.78], [5.076, 6.822, 16.607], [0.0, 2.045, 20.972], [8.203, 7.758, 15.384], [1.135, 8.175, 17.469], [3.5, 7.291, 20.976], [8.748, 4.53, 22.734], [6.262, 2.471, 16.319], [7.004, 7.289, 20.967], [3.422, 4.543, 18.48], [9.884, 4.104, 15.281], [4.062, 8.503, 16.443], [1.754, 1.718, 22.782], [3.503, 0.572, 22.357], [7.217, 6.226, 18.925], [8.746, 6.974, 22.793], [9.347, 9.409, 14.77], [7.169, 4.368, 17.594], [1.389, 5.59, 18.252], [3.506, 9.816, 20.775], [7.001, 5.823, 22.363], [8.749, 3.16, 21.261], [5.149, 3.206, 19.131], [2.992, 0.387, 17.911], [10.243, 3.33, 16.984], [0.669, 0.312, 16.343], [6.999, 0.574, 22.361], [8.75, 8.409, 21.258], [8.464, 8.288, 19.168], [1.748, 4.526, 22.734], [8.754, 9.782, 22.726], [8.719, 3.135, 19.254], [6.966, 2.459, 18.482], [1.75, 8.407, 21.258], [8.28, 0.877, 18.009], [5.095, 5.863, 18.471], [1.736, 7.846, 14.83], [5.248, 1.723, 22.789], [5.249, 3.162, 21.261], [5.253, 8.408, 21.259], [1.744, 6.968, 22.788], [7.001, 9.819, 20.778], [10.496, 5.822, 22.364], [7.092, 9.608, 18.483], [1.752, 3.269, 19.168], [1.751, 3.16, 21.259], [3.497, 5.821, 22.366], [9.699, 6.199, 15.888], [8.748, 1.722, 22.788], [7.001, 4.567, 20.779], [10.401, 4.282, 18.727], [6.272, 7.566, 14.861], [5.968, 5.653, 13.088], [8.505, 6.956, 13.368], [10.162, 7.467, 18.76], [0.726, 0.365, 13.681], [7.507, 2.465, 14.296], [4.242, 10.166, 19.097], [3.123, 4.327, 15.525], [4.765, 8.767, 14.609], [3.363, 3.106, 16.988], [5.373, 4.961, 15.574], [1.641, 1.88, 17.815], [6.21, 0.251, 12.038], [5.689, 0.703, 18.197]]}, "structure_after_r2SCAN": {"cell_angstrom": [10.5, 10.5, 28.0], "elements": "Si O O O O Si Si O O O Si O Si O O Si Si O Si Si O O O O O O O Si O O Si O O O O O O O Si O Si Si O O Si O Si O O O O Si O O O O Si O O O Si O O Si O O Si O O Si Si Si O Hf Hf O O O O O O O O Hf O Hf O O O O O Hf O Hf O Hf O O O O O Hf Hf O O Hf Hf O O O O O Hf Hf O O O O Hf Hf O O O O Hf Hf O O O O Hf Hf O O Hf Hf O Hf Hf O O O Hf O Ba O Li Ba Li Li Li Li O O Li O O", "tags": "0000010110110111001010101011001011000011011001010110110111100001101001002212221211111122212121211221211122121112221111221221121112222221122122111111111111111", "positions_angstrom": [[2.89, 8.423, 5.782], [7.888, 6.806, 6.13], [8.286, 2.009, 7.108], [9.665, 8.575, 5.634], [4.387, 8.602, 5.207], [7.182, 3.453, 15.858], [6.776, 9.222, 8.664], [4.171, 3.48, 9.746], [10.236, 4.001, 12.556], [8.072, 8.752, 7.8], [1.138, 8.752, 11.153], [0.107, 5.474, 10.419], [1.938, 3.24, 6.849], [7.446, 10.396, 9.646], [3.881, 5.33, 16.337], [9.067, 5.48, 9.911], [1.843, 8.073, 8.323], [3.144, 2.26, 6.369], [8.817, 7.534, 11.859], [1.388, 6.0, 6.324], [6.202, 2.165, 10.476], [4.971, 0.527, 5.617], [2.106, 8.719, 12.444], [1.742, 9.541, 5.425], [8.459, 4.096, 10.563], [8.966, 5.626, 8.318], [8.232, 6.711, 10.54], [9.113, 3.081, 11.657], [0.643, 9.047, 7.782], [0.4, 2.81, 6.545], [0.536, 1.15, 10.052], [2.182, 4.626, 6.086], [4.167, 7.059, 12.961], [8.355, 3.619, 14.752], [7.006, 9.18, 5.372], [5.868, 2.868, 6.061], [1.496, 6.551, 7.855], [10.315, 5.756, 6.026], [2.621, 7.303, 13.18], [6.084, 8.545, 10.017], [8.16, 8.385, 6.205], [6.258, 1.833, 12.046], [5.246, 2.58, 12.964], [10.125, 0.452, 6.154], [8.85, 5.644, 6.695], [2.095, 1.664, 10.127], [0.329, 9.528, 6.244], [2.074, 4.015, 11.16], [4.987, 1.571, 8.12], [10.107, 2.01, 11.032], [1.577, 6.135, 12.585], [9.874, 1.693, 7.126], [0.646, 10.212, 10.713], [7.87, 2.302, 12.374], [2.157, 7.042, 5.347], [7.878, 8.864, 11.996], [6.871, 9.648, 11.015], [1.901, 4.023, 14.698], [1.999, 8.149, 9.903], [5.635, 9.435, 7.537], [4.702, 1.822, 6.528], [6.578, 3.609, 8.423], [3.113, 8.473, 7.399], [0.902, 4.969, 11.747], [10.293, 7.955, 11.42], [1.97, 3.516, 8.434], [2.591, 3.197, 9.876], [10.328, 1.296, 8.611], [8.047, 4.34, 6.231], [5.478, 2.702, 9.192], [7.188, 3.207, 6.953], [5.518, 9.542, 5.923], [4.156, 1.212, 20.607], [0.656, -0.258, 22.0], [9.886, -0.331, 15.675], [7.652, 1.212, 20.612], [5.901, 3.699, 22.377], [5.907, 6.14, 22.428], [6.226, 7.643, 18.606], [5.908, 8.949, 22.373], [9.954, 1.282, 14.461], [7.79, 6.209, 16.822], [8.166, 8.746, 16.163], [2.819, 8.894, 16.392], [4.194, -0.143, 15.141], [1.929, 5.802, 16.102], [11.153, 3.74, 20.42], [11.15, 6.463, 20.615], [0.661, 8.991, 20.416], [9.783, 5.046, 18.544], [2.408, 8.946, 22.371], [4.959, 0.786, 16.727], [4.153, 3.74, 20.421], [5.671, 6.35, 16.558], [0.654, 1.214, 20.614], [8.687, 7.069, 15.115], [1.758, 7.469, 17.313], [4.154, 6.461, 20.617], [9.402, 3.699, 22.376], [6.863, 1.805, 15.99], [7.658, 6.459, 20.609], [4.063, 3.799, 18.159], [10.43, 3.61, 14.961], [4.606, 8.0, 16.348], [2.408, 0.888, 22.423], [4.157, -0.258, 21.998], [7.873, 5.423, 18.611], [9.4, 6.144, 22.435], [9.976, 8.535, 14.552], [7.783, 3.622, 17.368], [2.052, 4.834, 17.892], [4.16, 8.986, 20.416], [7.654, 4.993, 22.004], [9.402, 2.329, 20.902], [5.713, 2.334, 18.691], [3.545, -0.264, 17.73], [10.839, 2.703, 16.584], [1.345, -0.206, 16.034], [7.653, -0.256, 22.003], [9.404, 7.579, 20.9], [9.144, 7.539, 18.816], [2.402, 3.696, 22.376], [9.408, 8.952, 22.368], [9.416, 2.323, 18.895], [7.68, 1.665, 18.134], [2.403, 7.577, 20.9], [8.952, 0.154, 17.522], [5.701, 5.064, 18.253], [2.307, 7.444, 14.765], [5.902, 0.892, 22.43], [5.903, 2.332, 20.902], [5.907, 7.577, 20.901], [2.398, 6.138, 22.429], [7.654, 8.989, 20.419], [11.149, 4.992, 22.005], [7.802, 8.861, 18.111], [2.383, 2.481, 18.813], [2.405, 2.33, 20.9], [4.151, 4.991, 22.007], [10.345, 5.576, 15.552], [9.402, 0.892, 22.429], [7.655, 3.737, 20.421], [11.06, 3.518, 18.369], [6.611, 6.985, 14.743], [6.103, 5.373, 12.904], [8.689, 6.507, 13.083], [10.811, 6.701, 18.488], [2.488, 1.266, 13.977], [8.203, 1.77, 14.242], [4.873, 9.226, 18.681], [4.068, 3.85, 15.211], [5.197, 8.297, 14.481], [3.97, 2.503, 16.561], [5.97, 4.385, 15.416], [2.054, 0.917, 17.749], [6.15, 0.19, 12.032], [6.379, -0.085, 17.977]]}, "run_times": ["melt and quench of 2 cells with the learned potential PET-MAD, 64 runs (157 atoms): 1,957 to 4,808 s each on 4 vCPUs (AMD EPYC, Intel Xeon).", "r²SCAN relaxation, 126 runs (157 atoms): 85 to 944 s each on 16 vCPUs (AMD EPYC, Intel Xeon).", "HSE06 single point, 4 runs (157 atoms): 383 to 562 s each on 16 vCPUs (AMD EPYC)."]}